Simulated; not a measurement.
{"formula": "Fe2As3Se", "space_group": "Pm", "property": "magnetocrystalline anisotropy and orbital moments", "method": {"name": "r²SCAN with spin–orbit coupling, in the projected form, by second variation, summed by tetrahedra, without the spins' canting", "program": "dft", "known_error": "On 20 ferromagnetic metals in our tests, given their measured structures and orders, it had the measured easy direction for 16 and the anisotropy constant within a factor of two for 10, but another order can reverse its sign. r²SCAN has no unique form for spins that can tilt. On 60 random magnets with small cells, in the DFT code but with smearing, older PAW data and coarser k-meshes, the spin–orbit part in its multicollinear form, which we trust less, differed from the projected form's by a median of 21%, and had the other sign for 6."}, "notes": ["The anisotropy is for 0 K, and includes the dipolar energy. We haven't tested the orbital moments against measurements.", "The remaining notes are on the crystal's structure and ground state.", "r²SCAN can give a metal moments that are too large, or that the real one lacks, and can choose the wrong order."], "values": {"anisotropy_constant_MJ_per_m3": 0.08, "anisotropy_energy_meV_per_magnetic_atom": 0.024, "easy_axis": "[0.08 0 1]", "hard_axis": "[1 0 −0.05]", "direction_is_clear_of_the_k_point_error": false, "orbital_moments_μB": {"spins along [0.08 0 1]": {"Fe1": 0.032, "Fe2": 0.03}, "spins along b": {"Fe1": 0.024, "Fe2": 0.025}}}, "structure": {"cell": {"a": 5.117, "b": 3.106, "c": 5.933, "beta": 90.48}, "sites": [["Fe", "1a", 0, 0, 0], ["Fe", "1b", 0.4962, 0.5, 0.4976], ["As", "1a", 0.1813, 0, 0.6332], ["As", "1a", 0.8138, 0, 0.3638], ["As", "1b", 0.6925, 0.5, 0.8539], ["Se", "1b", 0.3145, 0.5, 0.1308]], "relaxed_in": "r²SCAN", "starting_structure": "a calculated one from the Open Quantum Materials Database"}, "ground_state": {"method": "r²SCAN", "program": "dft", "energy_above_hull_meV_per_atom": 31, "magnetic_order": "ferrimagnetic"}, "notes_on_the_results": {"notes": ["In the calculated order, spins are parallel out to 3.11 Å, and opposed in all of the Fe1–Fe2 pairs at 4.18 Å and in all at 4.23 Å. An element's sites are numbered as they come in the structure. The real crystal's pattern can be another.", "Spin–orbit coupling is added to the collinear state by second variation. In r²SCAN the spin moments within atomic spheres are Fe1 1.13, Fe2 −1.11 μB.", "The easiest direction comes out as [0.08 0 1]. Spins along b cost 0.0236 meV per magnetic atom more, and along [1 0 −0.05], the hardest, 0.1135. The barrier between the first two is K = 0.080 MJ/m³, to within about 0.053 from the k-points and how they are summed. K is too near its error, so which direction is easier isn't settled.", "In meV per magnetic atom, the energy along b less that along [0.08 0 1] is made of +0.0330 from spin–orbit coupling in second variation with smearing, −0.0002 from removing the smearing and −0.0092 from the dipolar fields between the atoms (without a sample's shape). Half the change in each element's spin–orbit energy is Fe +0.0223, As −0.0055, Se +0.0148. That splits what two elements cause together equally between them, and would add up to the first part if second order were exact.", "Orbital moments are means over a site's atoms, projected on orthogonalised (Löwdin) atomic orbitals, in second variation, and positive where parallel to the atom's spin.", "The dipolar part is summed over the spin density of the run without spin–orbit coupling. It leaves out each atom's field on itself, taking an atom to be all the points that lie nearest to it. With touching spheres as the atoms, it would be −0.0098 meV per magnetic atom, in place of −0.0092.", "In its projected form, r²SCAN sees the spin density only along the direction that is being tested, so a tilt of the spins away from that direction has no exchange field. Symmetry lets the spins cant when they lie along some of these directions. The projected form leaves out the energy of that canting, which can exceed the whole anisotropy, and reverse its sign.", "The finest k-mesh has 3,456 points. The directions' energies are summed on it by tetrahedra, which have no smearing but converge more slowly with the k-mesh. The density, the spin and orbital moments and the elements' shares have a Gaussian smearing of 0.1 eV. The PAW data and the cutoff, of 561 eV, are the defaults of the DFT code."]}, "run_times": {"this_property": ["r²SCAN single point (6 atoms, 432 k-points, spin-polarised): 89 s on 4 vCPUs (Intel Xeon).", "NumPy and SciPy, dipolar sum over the spin density: 5 s on 4 vCPUs (Intel Xeon).", "r²SCAN single point with force-theorem magnetic anisotropy, continued from the converged state (6 atoms, 432 k-points, 3,456-point k-mesh for the non-self-consistent bands, spin-polarised): 11 min on 4 vCPUs (Intel Xeon).", "Together these used 51 vCPU-minutes."]}}